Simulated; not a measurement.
{"formula": "ScFeNiP2", "space_group": "I-4m2", "property": "relaxed structure and formation energy", "method": {"name": "r²SCAN", "program": "dft", "known_error": "On magnetic metals in our tests, it missed measured formation enthalpies by 0.08 eV per atom and volumes by 2% on average. Its competing phases and elements may have used any of our builds. Put on one zero, their energies agreed within 0.13 meV per atom in nine of ten, but about one magnetic run in fifty ended in another state."}, "notes": ["A learned potential took the relaxation's first steps, and DFT finished it. No distortion of lower symmetry was looked for, except any that an order of spins or orbitals brings, so the crystal may be unstable against one.", "The hull is built from a list of measured and predicted phases of these elements, in the same method. Most of those were relaxed by a learned potential and then loosely by DFT, which in a few left the potential's cell as it was.", "In our tests the cohesive energies of 22 transition metals missed by 0.4 eV per atom on average, and a compound carries its elements' errors in proportion.", "The states at the Fermi level are averaged over about 0.1 eV.", "Our list of phases has no other structure of this formula, so none was compared.", "r²SCAN puts the magnetic metals Cr, Fe and Co too low in energy beside many of their compounds, so one that has been made can seem unstable, most of all where that element is among its competing phases. In our tests, the formation energies of CoSb, Co₂P, Zr₂Co, HfCo₂, FeGe, FeSi and Cr₃Si lay about 0.1 to 0.2 eV per atom above measured ones, but those of Pt's alloys with Cr or Fe (CrPt₃, FePt, FePt₃ and Fe₃Pt) lay about as far below.", "r²SCAN can give a metal moments that are too large, or that the real one lacks, and can choose the wrong order."], "caution": "Some of these results are doubtful; see the notes after them.", "structure": {"cell": {"a": 3.753, "c": 9.211}, "sites": [["Sc", "2a", 0, 0, 0], ["Fe", "2c", 0, 0.5, 0.25], ["Ni", "2d", 0, 0.5, 0.75], ["P", "4e", 0, 0, 0.378]], "relaxed_in": "r²SCAN", "before_relaxation": {"source": "a calculated one from the Open Quantum Materials Database", "space_group": "I-4m2", "cell": {"a": 3.734, "c": 9.291}, "sites": [["Sc", "2a", 0, 0, 0], ["Fe", "2c", 0, 0.5, 0.25], ["Ni", "2d", 0, 0.5, 0.75], ["P", "4e", 0, 0, 0.3798]]}}, "values": {"formation_energy_eV_per_atom": -0.917, "energy_above_hull_meV_per_atom": 40, "cohesive_energy_eV_per_atom": 4.94, "band_gap_eV": 0.0, "states_at_fermi_level_per_eV_per_atom": 0.36, "unenhanced_sommerfeld_coefficient_mJ_per_K2_per_mol_of_atoms": 0.85, "density_g_per_cm3": 5.67, "volume_Å3_per_atom": 12.97, "magnetic_order": "ferromagnetic", "kind_of_order_is_decided_in_this_method": false, "net_moment_μB_per_formula_unit": 1.62, "dimensions_of_bonding": 3, "is_polar": false, "nearest_neighbours_Å": {"Fe–P": 2.22, "Ni–P": 2.22, "Sc–P": 2.88}, "neighbours": {"Sc": "8 P at 2.88 Å, 4 Fe at 2.97 Å and 4 Ni at 2.97 Å [2 more P at 3.48 Å]", "Fe": "4 P at 2.22 Å, 4 Ni at 2.65 Å and 4 Sc at 2.97 Å [FeP₄ tetrahedron, angles 106 to 116°]", "Ni": "4 P at 2.22 Å, 4 Fe at 2.65 Å and 4 Sc at 2.97 Å [NiP₄ tetrahedron, angles 106 to 116°]", "P": "2 Fe at 2.22 Å, 2 Ni at 2.22 Å, 1 P at 2.25 Å and 4 Sc at 2.88 Å"}, "shortest_distances_of_other_pairs_Å": {"Sc–Sc": 3.75, "Fe–Fe": 3.75, "Ni–Ni": 3.75}, "lowest_mixture_of_other_formulas": [{"formula": "ScNi3P2", "space_group": "C2/m", "share_of_atoms": 0.4, "formation_energy_eV_per_atom": -0.951, "structure_is_from": "Alexandria"}, {"formula": "ScP", "space_group": "Fm-3m", "share_of_atoms": 0.267, "formation_energy_eV_per_atom": -1.693, "structure_is_from": "the Materials Project"}, {"formula": "FeP", "space_group": "Pnma", "share_of_atoms": 0.2, "formation_energy_eV_per_atom": -0.45, "structure_is_from": "the Materials Project"}, {"formula": "Fe3P", "space_group": "I-4", "share_of_atoms": 0.133, "formation_energy_eV_per_atom": -0.264, "structure_is_from": "the Materials Project"}], "energy_above_that_mixture_meV_per_atom": 40}, "notes_on_the_results": {"notes": ["Through its 8 P, Sc shares faces with 4 Sc, edges with 4 Sc, 4 Fe and 4 Ni, and corners with 8 Fe and 8 Ni. Through its 4 P, Fe shares edges with 4 Sc and 4 Ni, and corners with 8 Sc and 4 Fe (Fe–P–Fe 116°). Through its 4 P, Ni shares edges with 4 Sc and 4 Fe, and corners with 8 Sc and 4 Ni (Ni–P–Ni 116°).", "The formation energy is relative to hcp Sc (ferromagnetic in r²SCAN, unlike the real metal; the moments lower that metal by about 40 meV per Sc atom), ferromagnetic bcc Fe, ferromagnetic fcc Ni and black P (measured enthalpies usually start from red P or else from white P, which lies higher).", "The magnetic order is undecided, since the lowest states are too close to rank with confidence."]}, "run_times": {"relaxation_and_ground_state": ["The learned potential PET-OMat, first guess at the structure, which DFT may not use (5 atoms): 6 s on 4 vCPUs (AMD EPYC).", "r²SCAN single point, 12 runs: from 7 s (5 atoms, 147 k-points, spin-polarised) to 33 s (10 atoms, 256 k-points, spin-polarised, light settings) on 4 vCPUs (AMD EPYC), summing to 3.5 min.", "r²SCAN single point, 4 runs (spin-polarised): from 10 s (10 atoms, 288 k-points, light settings) to 24 s (20 atoms, 144 k-points, light settings) on 16 vCPUs (AMD EPYC), summing to 63 s.", "r²SCAN relaxation (5 atoms, 576 k-points, spin-polarised, 6 steps): 23 s on 4 vCPUs (AMD EPYC).", "r²SCAN single point with band energies (5 atoms, 1,568 k-points, bands at 284 k-points, spin-polarised): 18 s on 16 vCPUs (AMD EPYC).", "Together these used 38 vCPU-minutes."]}}